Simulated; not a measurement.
{"formula": "Ti2GeC", "space_group": "P6_3/mmc", "property": "relaxed structure and ground state", "method": {"name": "rev-vdW-DF2", "program": "VASP 6.6.1", "in_general": "The crystal is relaxed with density functional theory in VASP, a plane-wave PAW code, using rev-vdW-DF2, a nonlocal van der Waals functional, with spin. DFT starts from a learned potential's guess (PET-MAD or PET-OMat) where that lies near the starting structure, and from the starting structure too where the guess goes far. A few collinear magnetic orders are tried wherever a moment survives, and the relaxation keeps the starting symmetry unless such an order lowers it. All this is at 0 K, for perfectly ordered crystals, without zero-point energy, spin–orbit coupling or a Hubbard U. VASP gives the energies, forces and stresses, and our own optimiser moves the atoms and the cell, with the stress corrected for the finite cutoff."}, "structure": {"cell": {"a": 3.078, "c": 12.908}, "sites": [["Ti", "4f", "1/3", "2/3", 0.5894], ["Ge", "2c", "1/3", "2/3", 0.25], ["C", "2a", 0, 0, 0]], "relaxed_in": "rev-vdW-DF2", "starting_structure": "a calculated one from the Materials Project", "before_relaxation": {"space_group": "P6_3/mmc", "cell": {"a": 3.087, "c": 12.916}, "sites": [["Ti", "4f", "1/3", "2/3", 0.5893], ["Ge", "2c", "1/3", "2/3", 0.25], ["C", "2a", 0, 0, 0]]}}, "values": {"volume_Å3_per_atom": 13.24, "density_g_per_cm3": 5.66, "formation_energy_eV_per_atom": -0.876, "band_gap_eV": 0.0, "magnetic_order": "none"}, "notes_on_the_results": {"notes": ["Relaxed Ti₂GeC: space group P6_3/mmc, 8 atoms in the primitive cell, 13.24 Å³ per atom, 5.66 g/cm³", "Neighbours: Ti has 3 C at 2.12 Å, 3 Ge at 2.73 Å and 9 Ti (3 at 2.91 and 6 at 3.08 Å). Ge has 6 Ti at 2.73 Å and 6 Ge at 3.08 Å [anticuboctahedron]. C has 6 Ti at 2.12 Å [CTi₆ octahedron, angles 87 to 93°].", "Formation energy: −0.876 eV per atom, from ω-Ti (space group P6/mmm; rev-vdW-DF2 puts this form 11 meV per atom lower than hcp Ti), Ge (space group Fd-3m) and graphite (space group P6_3/mmc).", "Magnetism: no moments. No lower state came from starting with parallel spins.", "Band gap (rev-vdW-DF2): none, so it is a metal. The density of states at the Fermi level, averaged over about 0.1 eV, is 0.45 per eV per atom."]}, "run_times": {"this_calculation": ["VASP, rev-vdW-DF2 single point, 4 runs (8 atoms): from 38 s (300 k-points, light settings) to 66 s (300 k-points, spin-polarised, light settings) on 16 vCPUs (AMD EPYC), summing to 3.6 min.", "The learned potential PET-OMat, finite-difference Hessian to precondition DFT's relaxation, 2 runs (8 atoms): 7 to 12 s each on 4 vCPUs (AMD EPYC).", "VASP, rev-vdW-DF2 relaxation, 2 runs (8 atoms): 2.6 min (507 k-points, 3 steps) and 2.9 min (300 k-points, 4 steps) on 16 vCPUs (AMD EPYC).", "VASP, rev-vdW-DF2 single point with band energies (8 atoms, 507 k-points, bands at 114 k-points): 2.0 min on 16 vCPUs (AMD EPYC).", "Together these used 3.0 vCPU-hours."]}}